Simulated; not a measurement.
{"formula": "Ta", "space_group": "P-42_1m", "property": "vacancy", "of": {"defect": "Ta vacancy", "site": ["Ta", "8f", 0.0674, 0.7607, 0.2523], "charge": 0}, "method": {"name": "r²SCAN supercell, relaxed in a fixed cell", "program": "dft", "known_error": "In 25 pure metals the vacancy's energy was 0.3 eV from the measured one on average and up to 1.1 eV off; no alloy or metallic compound was checked, and of magnetic compounds only two oxides, whose O vacancies were 0.3 and 0.9 eV too high."}, "notes": ["It is in a supercell of 60 atoms that repeats every 10.6 Å.", "An element's sites are numbered in the order in which the structure lists them.", "The values leave out spin–orbit coupling."], "structure": {"cell": {"a": 10.212, "c": 5.303}, "sites": [["Ta", "2c", 0, 0.5, 0.2526], ["Ta", "4e", 0.1051, 0.6051, 0.7532], ["Ta", "4e", 0.3187, 0.8187, 0.0003], ["Ta", "4e", 0.3188, 0.8188, 0.4987], ["Ta", "8f", 0.0345, 0.8717, 0.7524], ["Ta", "8f", 0.0674, 0.7607, 0.2523]], "relaxed_in": "r²SCAN", "starting_structure": "a measured one from the Crystallography Open Database"}, "values": {"formation_energy_with_its_atom_put_in_its_element_eV": 3.28, "the_same_with_no_atom_moved_eV": 3.85, "formation_energy_with_its_atom_put_in_this_form_of_it_eV": 3.27, "element_as": "bcc Ta (space group Im-3m)", "change_of_net_moment_muB": 0.0}, "measured": ["Measured on Ta (bcc, Im-3m): vacancy formation energy 3.1 eV (quenched resistivity).", "Measured on Ta (bcc, Im-3m): vacancy formation energy 2.8 eV."], "ground_state": {"method": "r²SCAN", "program": "dft", "energy_above_hull_meV_per_atom": 0, "magnetic_order": "none"}, "notes_on_the_results": {"notes": ["Of the sites that DFT relaxed, the cheapest is Ta6.", "Relaxing moves the nearest atoms: 12 Ta by between 0.19 Å inwards and 0.12 Å outwards.", "A learned potential (PET-OMat) gave DFT its first guesses, and found no other low minimum by pushing the atoms around this vacancy. Also relaxed: Ta4, 0.23 eV higher (its largest move is Ta's 0.30 Å); Ta3, 0.23 eV higher (its largest move is Ta's 0.30 Å); Ta1, 0.29 eV higher (its largest move is Ta's 0.25 Å); Ta5, 0.42 eV higher. That comparison is only on the relaxation's coarser k-points. A further site was relaxed only with that potential, which puts Ta2 higher, though it can misrank them.", "The remaining notes are on the crystal's structure and ground state.", "The crystal's structure is within 0.1 Å of space group P4_2/mnm."]}, "run_times": {"this_property": ["The learned potential PET-OMat, relaxations of a supercell with a vacancy (59 atoms, 6 defect positions): 34 s on 16 vCPUs (AMD EPYC).", "r²SCAN relaxation in a fixed cell, 8 runs (3×3×3 k-mesh): from 83 s (59 atoms, 5 steps) to 3.0 min (59 atoms, 7 steps) on 16 vCPUs (AMD EPYC), summing to 19 min.", "r²SCAN single point, 21 runs: from 50 s (59 atoms, 3×3×3 k-mesh) to 4.8 min (59 atoms, 160 k-points) on 16 vCPUs, summing to 53 min.", "r²SCAN single point (30 atoms, 54 k-points): 84 s on 4 vCPUs (Intel Xeon Platinum 8124M).", "Together these used 19 vCPU-hours.", "Its runs, timed or not, include those on the perfect crystal, but not any shared ones behind its element's energy."]}}